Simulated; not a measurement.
{"formula": "InGa4I5", "space_group": "Immm", "property": "band gap", "method": {"name": "HSE06, without phonons or spin–orbit coupling, but for the values that name the coupling", "program": "dft", "known_error": "In our tests on 31 oxides and halides of Zn, Cd, Ga, In, Ge, Sn or Sb, HSE06's gap was nearly always narrower than the measured one, by 0.55 eV on average."}, "notes": ["The change that spin–orbit coupling makes to the gap is from HSE06 made self-consistent with it.", "Coordinates of k are in the reciprocal axes of the conventional cell."], "values": {"band_gap_eV": 1.57, "gap_type": "indirect", "valence_top_at": "zone-boundary point k = (0, 0.5, 0.5)", "conduction_bottom_at": "zone-boundary point k = (0.5, 0.5, 0)", "least_direct_gap_eV": 1.63, "least_direct_gap_at": "zone-boundary point k = (0.5, 0.5, 0)", "band_gap_with_spin_orbit_eV": 1.52, "least_direct_gap_with_spin_orbit_eV": 1.58}, "structure": {"cell": {"a": 4.623, "b": 6.585, "c": 23.354}, "sites": [["In", "2a", 0, 0, 0], ["Ga", "4i", 0, 0, 0.2031], ["Ga", "4i", 0, 0, 0.3988], ["I", "2d", 0.5, 0, 0.5], ["I", "4j", 0.5, 0, 0.1074], ["I", "4j", 0.5, 0, 0.3024]], "relaxed_in": "r²SCAN+rVV10", "starting_structure": "a calculated one from the Alexandria database"}, "ground_state": {"method": "r²SCAN+rVV10", "program": "dft", "energy_above_hull_meV_per_atom": 116, "band_gap_eV": 1.25, "band_gap_with_spin_orbit_eV": 1.21, "magnetic_order": "none"}, "run_times": {"this_property": ["HSE06 single point with band energies, 2 runs (10 atoms): 27 s (15 k-points, bands at 2 k-points) and 38 s (48 k-points, bands at 4 k-points) on 16 vCPUs (Intel Xeon).", "HSE06+SOC single point with band energies (10 atoms, 15 k-points, bands at 2 k-points): 63 s on 32 vCPUs (Intel Xeon).", "Together these used 51 vCPU-minutes."]}}